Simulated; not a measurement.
{"formula": "BaThWN4", "space_group": "P2_1/m", "property": "band gap", "method": {"name": "HSE06, without phonons or spin–orbit coupling, but for the values that name the coupling", "program": "dft", "known_error": "In our tests on 150 semiconductors to which it gave 1 to 4 eV, HSE06 missed the measured gap by 0.3 eV on average, and was up to about 1 eV too narrow in ionic ones."}, "notes": ["HSE06's band edges were sought on its k-mesh, at points where the ground state's bands lie at or near their edges, and where its own levels pointed to a narrower gap. So a place that symmetry doesn't fix is usually taken from those bands, and is only rough.", "The change that spin–orbit coupling makes to the gap is from HSE06 made self-consistent with it.", "Coordinates of k are in the reciprocal axes of the conventional cell."], "structure": {"cell": {"a": 6.193, "b": 6.023, "c": 7.504, "beta": 107.16}, "sites": [["Ba", "2e", 0.2041, 0.25, 0.4229], ["Th", "2e", 0.2917, 0.25, 0.9494], ["W", "2e", 0.7534, 0.25, 0.8293], ["N", "2e", 0.9477, 0.25, 0.6802], ["N", "2e", 0.953, 0.25, 0.0631], ["N", "4f", 0.4464, 0.5103, 0.1926]], "relaxed_in": "r²SCAN", "starting_structure": "a calculated one from the Alexandria database"}, "values": {"band_gap_eV": 3.37, "gap_type": "direct", "valence_top_at": "near k = (0.48, 0, −0.13)", "conduction_bottom_at": "near k = (0.48, 0, −0.13)", "least_direct_gap_eV": 3.37, "band_gap_with_spin_orbit_eV": 3.38, "least_direct_gap_with_spin_orbit_eV": 3.38}, "ground_state": {"method": "r²SCAN", "program": "dft", "energy_above_hull_meV_per_atom": 41, "band_gap_eV": 2.71, "band_gap_with_spin_orbit_eV": 2.71, "magnetic_order": "none"}, "notes_on_the_results": {"notes": ["The valence bands are as high at the zone-boundary point k = (0.5, 0, 0), to within 0.01 eV."]}, "run_times": {"this_property": ["HSE06 single point with band energies, 2 runs (14 atoms): 12 s (18 k-points, bands at 2 k-points) and 26 s (36 k-points, bands at 10 k-points) on 16 vCPUs (Intel Xeon).", "HSE06+SOC single point with band energies (14 atoms, 18 k-points, bands at 2 k-points): 97 s on 16 vCPUs (Intel Xeon).", "Together these used 36 vCPU-minutes."]}}